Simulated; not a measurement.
{"formula": "Zn2GeSiP4", "space_group": "I-4", "property": "surface energy and band edges", "of": {"face": "(1 0 1)", "terminations": ["Zn, with P at 0.67 Å and Ge at 1.21 Å beneath it as cut", "P, with Zn at 0.56 Å beneath it as cut"]}, "method": {"name": "r²SCAN on a slab, with HSE06 for the band edges that are marked so", "program": "dft", "known_error": "In our tests on ten faces, ionisation energies were on average 0.4 eV off in HSE06 and 0.8 in r²SCAN, and up to 1.1 and 1.7 too low (MgO), and seven faces' affinities 0.3 and 0.4 eV off on average, and up to 0.9 and 1.2; the surface energy is untested."}, "notes": ["The band edges given are the crystal's own.", "Broken Ge–P bonds may be left dangling, and a face that rebonds can have a far lower energy and other band edges.", "The surface stress is rough: in our test on one face of a metal, it went from 0.8 to 1.9 N/m with the mesh and the thickness.", "The cut breaks 9.3 Zn–P (2.36 Å) and 3.1 Ge–P (2.33 Å) bonds per nm², for the two new faces together.", "The slab's two sides differ, so its energy and stress are their means, and any pair of numbers is in the order of the terminations.", "The slab is bare and stoichiometric. A learned potential (PET-OMat) chose its cut and starting positions, from which r²SCAN relaxed it, with its middle held. A reconstruction may have been missed.", "The remaining notes are on the crystal's structure and ground state.", "The gap in r²SCAN is typically 20 to 30% too narrow, by our tests."], "caution": "Some of these results are doubtful; see the notes after them.", "structure": {"cell": {"a": 5.413, "c": 10.595}, "sites": [["Zn", "2a", 0, 0, 0], ["Zn", "2c", 0, 0.5, 0.25], ["Ge", "2b", 0, 0, 0.5], ["Si", "2d", 0, 0.5, 0.75], ["P", "8g", 0.2395, 0.2563, 0.6277]], "relaxed_in": "r²SCAN", "starting_structure": "a calculated one from the Open Quantum Materials Database", "slab": {"atoms": 80, "thickness_A": 24.1, "surface_cell": {"a": 6.54, "b": 10.07, "gamma": 78.2}}}, "values": {"mean_surface_energy_J_per_m2": 1.14, "ionisation_energy_eV": [4.92, 5.75], "electron_affinity_eV": [3.53, 4.36], "ionisation_energy_hse06_eV": [5.08, 6.01], "electron_affinity_hse06_eV": [3.2, 4.12], "work_function_eV": [4.71, 5.54], "mean_tensile_surface_stress_averaged_over_directions_N_per_m": 1.0, "outer_atoms_move_out_from_slab_middle_A": [{"Zn": -0.7}, {"P": {"least": -0.26, "greatest": 0.25}}]}, "ground_state": {"method": "r²SCAN", "program": "dft", "energy_above_hull_meV_per_atom": 0, "magnetic_order": "none"}, "notes_on_the_results": {"notes": ["Relaxing forms new P–P bonds of 2.27 Å, and doubles the face's cell.", "The slab has no gap, because its faces have states of their own or charge passes between them. Moments or a larger reconstruction could open a gap and lower the energy.", "HSE06 was run on a mesh that is coarse for a slab with no gap, so its band edges are less sure.", "Another cut of this face, which the learned potential puts about as low or lower, wasn't calculated to the end or failed a check."]}, "run_times": {"this_property": ["The learned potential PET-OMat, first guess at the structure, which DFT may not use (8 atoms): 14 s on 4 vCPUs (Intel Xeon).", "The learned potential PET-OMat, screening and relaxations of candidate slabs, 3 runs (at most 128 atoms): from 48 s (1 face) to 4.4 min (14 faces) on 16 vCPUs, summing to 6.5 min.", "r²SCAN single point, 28 runs: from 14 s (24 atoms, 16 k-points, cell with vacuum) to 6.7 min (80 atoms, 54 k-points, cell with vacuum) on 16 vCPUs (AMD EPYC), summing to 30 min.", "r²SCAN single point, 8 runs: from 8 s (8 atoms, 112 k-points) to 35 s (16 atoms, 112 k-points) on 4 vCPUs (AMD EPYC), summing to 2.0 min.", "r²SCAN relaxation in a fixed cell, 9 runs (cell with vacuum): from 17 s (24 atoms, 9 k-points, 6 steps) to 3.8 min (80 atoms, 24 k-points, 7 steps) on 16 vCPUs (AMD EPYC), summing to 13 min.", "r²SCAN single point with band energies, 3 runs (cell with vacuum): from 44 s (40 atoms, 16 k-points, bands at 20 k-points) to 1.9 min (64 atoms, 18 k-points, bands at 22 k-points) on 16 vCPUs (AMD EPYC), summing to 4.1 min.", "r²SCAN single point with band energies, 2 runs (8 atoms, bands at 1 k-point): 6 s (5×5×5 k-mesh) and 6 s (4×4×4 k-mesh) on 4 vCPUs (AMD EPYC).", "HSE06 single point with band energies, 2 runs (8 atoms, 5×5×5 k-mesh): 17 s (bands at 1 k-point) and 19 s (bands at 3 k-points) on 16 vCPUs (AMD EPYC).", "HSE06 single point, 4 runs (cell with vacuum): from 1.7 min (24 atoms, 4 k-points) to 35 min (48 atoms, 8 k-points) on 16 vCPUs (AMD EPYC), summing to 74 min.", "Together these used 34 vCPU-hours.", "These runs were for 6 cuts of its faces together."]}}